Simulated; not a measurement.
{"material": "amorphous SiO₂/largely crystalline HfO₂ with an oxide layer of 50% P and 50% U", "family": "dipole layers between amorphous silica and largely crystalline hafnia", "design": {"dopant": "U", "codopant": "P", "share": 50}, "added_cations_1e14_per_cm2": {"P": 3.63, "U": 3.63}, "method": "Learned potentials made this structure. NEP89 quenched the two films, and PET-MAD relaxed them, and then, with every mass set to 25 u, melted the middle of the stack at 5000 K, held it at 3200 K for 4.5 ps, cooled it to 1400 K in 9 ps and then to 100 K, and relaxed it. r²SCAN at 500 eV (PAW, Γ point, dipole correction) then relaxed it for up to 12 steps, towards 0.12 eV/Å. Atoms tagged 0 stayed where the potentials put them, and those tagged 2 moved as one body. The undoped stacks' and crystalline oxides' values were calculated beforehand in the DFT code, with the same PAW files. A threshold shift is the vacuum step of a blank, which is the same stack with a layer of HfO₂, less this stack's. In trials with P alone, no chain of bonds joined the silica to the hafnia in 3 of 16 cells. The shift of such a cell is that of two separate faces with the oxide between them, and not of a bonded gate stack.", "check_against_measurements": "This method missed its check: for six elements, differences between mean shifts were 0.32 V off, where 0.25 was allowed and predicting no change gives 0.44. That supports a large change's direction, and not its size. The other quantities are unchecked. No measured shift was compared for P. No measured shift was compared for U.", "limits": "There is no silicon channel, gate metal or fixed charge, and the layer was put at the interface by hand. The potentials have no explicit long-range electrostatics. PET-MAD's energies favour large dipoles more than r²SCAN's do, so it probably exaggerates differences between layers. The slab's free faces can set its gap. The melt's height is fixed by an assumed volume for each oxide, which the added thickness mostly repeats.", "note": "This is one small glass. Its step scatters from glass to glass by 0.6 to 1.2 V, depending on the layer, so only the mean of many is a prediction. A state's shares are as the DFT code divides it among the atoms, and another division would give other shares.", "zero_of_the_shifts": "The blank only adds HfO₂ to HfO₂, which should shift nothing, yet its vacuum step lies 0.26 ± 0.05 V from that of the stack with no layer, for an unknown cause. So the zero of these shifts is unsure by about that much, and those from the blank were mostly more negative than the measured ones.", "threshold_shift_of_all_cells_V": {"mean": -0.467, "standard_error": 0.073, "cells": 119, "mean_from_the_stack_with_no_layer": -0.19}, "r2SCAN": {"vacuum_step_hafnia_less_silica_eV": -0.466, "slab_gap_eV": 1.977, "highest_filled_state_shares": {"O": 0.9, "Si": 0.0, "Hf": 0.04, "U": 0.06, "P": 0.0}, "lowest_empty_state_shares": {"O": 0.08, "Si": 0.0, "Hf": 0.0, "U": 0.91, "P": 0.0}, "threshold_shift_V": -0.951, "largest_force_left_eV_per_angstrom": 0.094, "dopants": {"P": {"effective_coordination_number": 3.91, "oxygen_bond_angstrom": 1.534, "share_of_its_oxygens_on_Si": 0.44, "share_of_its_oxygens_on_Hf": 0.19}, "U": {"effective_coordination_number": 4.09, "oxygen_bond_angstrom": 2.002, "share_of_its_oxygens_on_Si": 0.15, "share_of_its_oxygens_on_Hf": 0.3}}, "Si_O_Si_bridges": 43, "oxygens_on_one_Si": 10, "O_O_bonds": 0}, "structure_from_the_learned_potentials": {"cell_angstrom": [10.5, 10.5, 31.0], "elements": "O O O O O O Si O O O O O Si Si O O Si O O Si O O Si Si O O O Si O Si Si O O O O O Si O O O Si O O Si Si Si O Si Si Si Si Si O O Si Si O O O O O Si O O Si O O O O O O O Hf O Hf Hf O Hf Hf Hf O Hf O O O O O O O Hf Hf O Hf Hf O O O O Hf O O O Hf O O O O Hf O O O O O Hf O O O Hf Hf Hf O Hf O O O Hf Hf O O O O O O O O O O Hf Hf O O O Hf O O U O O O O O O O U O P O O O O P U O O O P O O O O P U O O", "tags": "110111010000111101000011111101010110011010100010111110011111100110000001211121212222122121212111212211212112111221112111122221221122122221211122111111111111111111111111111111", "positions_angstrom": [[8.882, 4.39, 10.78], [1.799, 10.37, 13.169], [5.738, 10.232, 6.495], [2.561, 6.96, 11.688], [0.137, 6.787, 16.245], [4.605, 2.297, 10.103], [6.43, 6.566, 7.723], [8.104, 6.781, 11.624], [1.25, 0.537, 7.608], [0.655, 1.933, 5.488], [3.642, 8.702, 6.933], [6.142, 5.999, 9.245], [4.796, 3.606, 11.043], [4.902, 6.452, 10.186], [10.04, 1.358, 9.295], [7.309, 8.974, 12.814], [0.728, 7.141, 8.124], [2.165, 1.79, 9.721], [9.621, 7.134, 5.577], [8.644, 1.46, 8.462], [10.139, 5.967, 7.881], [3.02, 0.403, 5.815], [3.051, 7.226, 13.203], [9.059, 1.58, 12.9], [6.109, 2.372, 13.936], [8.048, 2.113, 11.799], [0.135, 6.045, 11.752], [1.264, 6.038, 15.374], [0.461, 9.756, 5.382], [6.853, 7.493, 12.353], [0.999, 1.764, 8.644], [5.549, 7.348, 11.389], [2.16, 6.698, 7.472], [1.026, 7.308, 9.648], [6.365, 3.901, 11.141], [4.944, 6.432, 7.009], [1.363, 0.512, 5.991], [7.699, 2.53, 9.253], [8.247, 0.712, 13.984], [7.773, 0.113, 8.236], [3.616, 1.045, 9.788], [8.379, 9.39, 6.066], [4.155, 3.157, 12.491], [7.14, 9.61, 7.123], [4.124, 10.233, 6.872], [3.674, 7.267, 7.644], [3.931, 2.603, 14.957], [10.28, 2.947, 6.472], [1.048, 7.245, 11.216], [8.23, 9.584, 14.058], [0.324, 9.821, 12.756], [7.758, 3.228, 10.696], [1.741, 7.019, 14.123], [0.056, 8.493, 7.528], [9.87, 8.713, 6.076], [3.302, 10.177, 12.608], [10.105, 0.624, 12.139], [0.547, 8.699, 11.641], [4.17, 5.037, 10.606], [6.553, 6.646, 13.72], [0.465, 4.688, 14.761], [9.252, 5.818, 6.525], [8.962, 2.128, 7.01], [5.653, 4.904, 15.214], [9.121, 5.56, 11.86], [9.746, 4.379, 5.881], [3.961, 7.389, 9.239], [6.796, 8.162, 7.786], [7.65, 5.815, 6.93], [4.055, 0.388, 8.366], [0.745, 3.134, 7.788], [3.507, 10.445, 10.996], [5.191, 6.731, 24.088], [10.188, 4.512, 19.938], [5.209, 0.611, 20.4], [8.594, 5.739, 20.421], [5.19, 2.847, 25.561], [6.949, 8.453, 21.481], [3.44, 4.143, 25.191], [1.579, 0.528, 20.199], [1.691, 2.848, 25.563], [6.942, 9.394, 25.188], [10.441, 0.364, 23.802], [6.94, 2.893, 23.606], [5.236, 9.617, 21.79], [5.193, 8.099, 25.559], [5.19, 0.039, 25.613], [6.949, 4.624, 20.009], [3.439, 2.892, 23.606], [1.443, 5.558, 20.088], [3.441, 9.393, 25.188], [0.152, 9.631, 19.652], [6.938, 4.143, 25.191], [10.354, 3.123, 21.493], [3.415, 5.136, 20.43], [1.527, 4.26, 21.766], [3.441, 0.365, 23.799], [3.458, 10.174, 20.051], [8.689, 6.729, 24.089], [10.444, 8.144, 23.602], [1.683, 7.003, 21.726], [8.645, 1.757, 21.954], [10.441, 9.391, 25.19], [1.757, 1.762, 21.839], [3.442, 5.616, 23.802], [8.652, 8.132, 17.925], [5.151, 1.81, 21.986], [1.69, 6.729, 24.086], [3.728, 8.707, 13.145], [8.736, 9.551, 21.484], [6.923, 1.822, 20.03], [8.691, 8.098, 25.56], [8.69, 0.04, 25.618], [6.922, 3.212, 21.521], [4.071, 7.596, 19.762], [7.016, 7.118, 20.027], [10.442, 2.891, 23.609], [8.614, 0.614, 20.168], [10.491, 8.363, 21.441], [3.415, 3.451, 21.611], [10.33, 1.703, 20.036], [5.192, 1.48, 24.088], [3.442, 8.142, 23.604], [1.69, 5.289, 25.614], [5.19, 5.289, 25.615], [5.284, 5.87, 20.282], [1.691, 1.479, 24.09], [8.692, 2.848, 25.564], [8.65, 4.308, 21.888], [5.248, 4.349, 21.822], [8.687, 5.289, 25.617], [6.939, 5.615, 23.801], [4.872, 5.819, 18.101], [6.944, 8.144, 23.603], [1.69, 8.098, 25.558], [6.943, 0.367, 23.801], [1.692, 0.039, 25.616], [3.483, 8.512, 21.433], [10.44, 4.143, 25.193], [2.631, 8.567, 17.008], [5.219, 7.07, 21.978], [8.701, 7.038, 21.999], [8.693, 1.481, 24.092], [10.438, 5.616, 23.803], [7.624, 9.127, 15.445], [3.726, 7.174, 17.507], [2.148, 1.4, 18.378], [5.563, 8.736, 17.553], [9.944, 2.792, 13.57], [4.027, 2.932, 17.48], [2.603, 5.749, 16.195], [1.658, 9.528, 21.686], [6.812, 3.673, 17.589], [0.211, 8.236, 17.786], [0.148, 9.651, 16.666], [5.331, 6.223, 14.586], [4.31, 0.765, 13.274], [8.894, 5.028, 13.385], [10.197, 7.043, 19.894], [9.806, 9.165, 13.838], [2.954, 2.698, 18.506], [7.184, 9.633, 17.486], [2.028, 3.866, 18.776], [8.535, 0.366, 18.06], [6.122, 1.016, 16.736], [9.568, 4.062, 14.429], [3.8, 2.381, 19.876], [4.935, 7.315, 15.524], [4.162, 6.07, 13.538], [1.76, 6.842, 18.559], [4.623, 2.238, 13.678], [5.94, 2.924, 16.225], [8.638, 3.738, 15.516], [6.787, 9.857, 19.805]]}, "structure_after_r2SCAN": {"cell_angstrom": [10.5, 10.5, 31.0], "elements": "O O O O O O Si O O O O O Si Si O O Si O O Si O O Si Si O O O Si O Si Si O O O O O Si O O O Si O O Si Si Si O Si Si Si Si Si O O Si Si O O O O O Si O O Si O O O O O O O Hf O Hf Hf O Hf Hf Hf O Hf O O O O O O O Hf Hf O Hf Hf O O O O Hf O O O Hf O O O O Hf O O O O O Hf O O O Hf Hf Hf O Hf O O O Hf Hf O O O O O O O O O O Hf Hf O O O Hf O O U O O O O O O O U O P O O O O P U O O O P O O O O P U O O", "tags": "110111010000111101000011111101010110011010100010111110011111100110000001211121212222122121212111212211212112111221112111122221221122122221211122111111111111111111111111111111", "positions_angstrom": [[8.888, 4.506, 10.771], [1.874, 10.352, 13.231], [5.738, 10.232, 6.495], [2.537, 7.061, 11.726], [0.118, 7.146, 16.295], [4.597, 2.336, 10.112], [6.43, 6.566, 7.723], [8.077, 6.846, 11.706], [1.25, 0.537, 7.608], [0.655, 1.933, 5.488], [3.642, 8.702, 6.933], [6.142, 5.999, 9.245], [4.83, 3.624, 11.073], [4.923, 6.481, 10.207], [10.046, 1.339, 9.285], [7.292, 9.017, 12.938], [0.728, 7.141, 8.124], [2.172, 1.795, 9.71], [9.621, 7.134, 5.577], [8.644, 1.46, 8.462], [10.139, 5.967, 7.881], [3.02, 0.403, 5.815], [3.037, 7.322, 13.24], [9.156, 1.708, 13.036], [6.112, 2.436, 14.113], [8.197, 2.254, 11.891], [0.119, 6.163, 11.795], [1.219, 6.309, 15.472], [0.461, 9.756, 5.382], [6.827, 7.55, 12.439], [0.999, 1.764, 8.644], [5.562, 7.391, 11.407], [2.16, 6.698, 7.472], [1.006, 7.348, 9.653], [6.4, 3.891, 11.16], [4.944, 6.432, 7.009], [1.363, 0.512, 5.991], [7.748, 2.528, 9.311], [8.279, 0.796, 14.021], [7.773, 0.113, 8.236], [3.628, 1.068, 9.79], [8.379, 9.39, 6.066], [4.225, 3.176, 12.542], [7.14, 9.61, 7.123], [4.124, 10.233, 6.872], [3.674, 7.267, 7.644], [3.878, 2.601, 14.99], [10.28, 2.947, 6.472], [1.029, 7.353, 11.229], [8.239, 9.674, 14.151], [0.362, 9.896, 12.821], [7.827, 3.281, 10.734], [1.732, 7.221, 14.179], [0.056, 8.493, 7.528], [9.87, 8.713, 6.076], [3.366, 10.211, 12.632], [10.239, 0.782, 12.286], [0.533, 8.822, 11.636], [4.206, 5.069, 10.666], [6.487, 6.69, 13.794], [0.437, 4.945, 14.861], [9.252, 5.818, 6.525], [8.962, 2.128, 7.01], [5.553, 5.007, 15.34], [9.118, 5.64, 11.9], [9.746, 4.379, 5.881], [3.961, 7.389, 9.239], [6.796, 8.162, 7.786], [7.65, 5.815, 6.93], [4.055, 0.388, 8.366], [0.745, 3.134, 7.788], [3.539, 10.491, 11.021], [5.085, 7.122, 24.267], [10.082, 4.826, 20.12], [5.101, 0.948, 20.57], [8.496, 6.079, 20.604], [5.084, 3.238, 25.74], [6.856, 8.81, 21.653], [3.334, 4.534, 25.37], [1.481, 0.849, 20.402], [1.585, 3.239, 25.743], [6.836, 9.785, 25.368], [10.335, 0.755, 23.982], [6.834, 3.284, 23.786], [5.149, 9.982, 21.958], [5.087, 8.49, 25.738], [5.084, 0.431, 25.792], [6.854, 4.958, 20.166], [3.333, 3.284, 23.785], [1.334, 5.889, 20.282], [3.335, 9.785, 25.368], [0.187, 9.874, 19.785], [6.832, 4.534, 25.37], [10.248, 3.463, 21.672], [3.308, 5.47, 20.605], [1.418, 4.614, 21.94], [3.335, 0.756, 23.978], [3.358, 10.505, 20.234], [8.583, 7.121, 24.268], [10.338, 8.535, 23.782], [1.604, 7.368, 21.878], [8.524, 2.133, 22.122], [10.335, 9.782, 25.369], [1.679, 2.136, 22.003], [3.336, 6.007, 23.981], [8.605, 8.416, 18.081], [5.022, 2.182, 22.144], [1.584, 7.12, 24.266], [3.828, 8.747, 13.149], [8.656, 9.913, 21.591], [6.804, 2.167, 20.219], [8.585, 8.49, 25.739], [8.584, 0.431, 25.797], [6.815, 3.573, 21.701], [3.929, 7.916, 19.888], [6.905, 7.458, 20.221], [10.336, 3.282, 23.788], [8.467, 0.983, 20.323], [10.408, 8.709, 21.607], [3.318, 3.789, 21.779], [10.226, 1.991, 20.242], [5.086, 1.871, 24.267], [3.336, 8.534, 23.783], [1.584, 5.68, 25.793], [5.084, 5.68, 25.795], [5.18, 6.204, 20.469], [1.585, 1.871, 24.27], [8.586, 3.24, 25.743], [8.545, 4.68, 22.073], [5.148, 4.719, 22.0], [8.581, 5.68, 25.796], [6.833, 6.007, 23.98], [4.79, 6.064, 18.285], [6.838, 8.535, 23.782], [1.584, 8.489, 25.737], [6.837, 0.759, 23.98], [1.586, 0.43, 25.795], [3.386, 8.856, 21.607], [10.334, 4.534, 25.372], [2.603, 8.837, 17.123], [5.09, 7.45, 22.137], [8.607, 7.415, 22.164], [8.587, 1.872, 24.271], [10.332, 6.007, 23.982], [7.648, 9.318, 15.58], [3.682, 7.429, 17.647], [2.031, 1.707, 18.561], [5.553, 8.876, 17.677], [9.981, 2.906, 13.804], [3.825, 3.205, 17.549], [2.545, 6.017, 16.325], [1.559, 9.898, 21.915], [6.657, 3.702, 17.702], [0.212, 8.509, 17.933], [0.034, 9.932, 16.855], [5.26, 6.328, 14.683], [4.38, 0.796, 13.307], [8.894, 5.079, 13.41], [10.132, 7.35, 20.075], [9.814, 9.245, 13.88], [2.822, 3.006, 18.674], [7.149, 9.859, 17.63], [1.924, 4.185, 18.948], [8.435, 0.66, 18.237], [5.952, 1.145, 16.974], [9.571, 4.237, 14.56], [3.734, 2.734, 19.991], [4.894, 7.438, 15.611], [4.1, 6.141, 13.632], [1.64, 7.092, 18.641], [4.66, 2.261, 13.736], [5.684, 3.05, 16.369], [8.641, 4.014, 15.669], [6.674, 10.181, 19.938]]}, "run_times": ["melt and quench of 2 cells with the learned potential PET-MAD, 64 runs (174 atoms): 2,369 to 5,615 s each on 4 vCPUs (AMD EPYC, Intel Xeon).", "r²SCAN relaxation, 128 runs (174 atoms): 483 to 8,116 s each on 16 vCPUs (AMD EPYC, Intel Xeon).", "HSE06 single point, 4 runs (174 atoms): 619 to 844 s each on 16 vCPUs (AMD EPYC)."]}